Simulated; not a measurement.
{"formula": "Pd2CuSn", "space_group": "P4/mmm", "property": "relaxed structure and formation energy", "method": {"name": "r²SCAN", "program": "dft", "known_error": "On alloys and other crystals with few anions or none in our tests, it missed measured formation enthalpies by 0.05 eV per atom and volumes by 1.5% on average. Its competing phases and elements may have used any of our builds. Put on one zero, their energies agreed within 0.13 meV per atom in nine of ten, but about one magnetic run in fifty ended in another state."}, "notes": ["A learned potential took the relaxation's first steps, and DFT finished it. No distortion of lower symmetry was looked for, except any that an order of spins or orbitals brings, so the crystal may be unstable against one.", "The values with spin–orbit coupling rest on a further run, with no atom moved. All the others leave it out.", "The hull is built from a list of measured and predicted phases of these elements, in the same method. Most of those were relaxed by a learned potential and then loosely by DFT, which in a few left the potential's cell as it was.", "In our tests the cohesive energies of 22 transition metals missed by 0.4 eV per atom on average, and a compound carries its elements' errors in proportion.", "The states at the Fermi level are averaged over about 0.1 eV.", "The formation energy is relative to fcc Pd (ferromagnetic in r²SCAN, unlike the real metal; the moments lower that metal by about 10 meV per Pd atom), fcc Cu and grey Sn.", "r²SCAN puts grey tin, the reference for Sn, about 0.1 eV per atom too far below white tin, the metal (against the real difference in Mehl et al., arXiv:2010.07168). So a metal's formation energy can be about 0.1 eV too high for each Sn atom, as our fit to measured intermetallics also finds, with a wide scatter. That changes its energy above the hull only where elemental Sn is a competing phase."], "values": {"formation_energy_eV_per_atom": -0.352, "energy_above_hull_meV_per_atom": 44, "cohesive_energy_eV_per_atom": 4.19, "band_gap_eV": 0.0, "states_at_fermi_level_per_eV_per_atom": 0.36, "unenhanced_sommerfeld_coefficient_mJ_per_K2_per_mol_of_atoms": 0.86, "density_g_per_cm3": 10.68, "volume_Å3_per_atom": 15.35, "magnetic_order": "none", "formation_energy_with_spin_orbit_eV_per_atom": -0.348, "band_gap_with_spin_orbit_eV": 0.0, "states_at_fermi_level_with_spin_orbit_per_eV_per_atom": 0.36, "dimensions_of_bonding": 3, "is_polar": false, "nearest_neighbours_Å": {"Pd–Cu": 2.77, "Pd–Sn": 2.77}, "neighbours": {"Pd": "4 Cu at 2.77 Å, 4 Sn at 2.77 Å and 4 Pd at 2.84 Å [cuboctahedron]", "Cu": "8 Pd at 2.77 Å and 4 Sn at 2.84 Å [cuboctahedron]", "Sn": "8 Pd at 2.77 Å and 4 Cu at 2.84 Å [cuboctahedron]"}, "shortest_distances_of_other_pairs_Å": {"Cu–Cu": 3.82, "Sn–Sn": 3.82}, "lowest_mixture_of_other_formulas": [{"formula": "Pd2Sn", "space_group": "Pnma", "share_of_atoms": 0.75, "formation_energy_eV_per_atom": -0.528, "structure_is_from": "the Materials Project"}, {"formula": "Cu", "share_of_atoms": 0.25}], "energy_above_that_mixture_meV_per_atom": 44}, "measured": ["Measured on Pd2SnCu (cabriite, Pmmm): density 11.1 g/cm³ (directly measured, natural mineral).", "Measured on Pd2SnCu (cabriite, Pmmm): density 10.7 g/cm³ (calculated from measured cell, X-ray).", "Measured on Pd2SnCu (cabriite, Pmmm): density 11.1 g/cm³."], "structure": {"cell": {"a": 4.012, "c": 3.816}, "sites": [["Pd", "2e", 0, 0.5, 0.5], ["Cu", "1a", 0, 0, 0], ["Sn", "1c", 0.5, 0.5, 0]], "relaxed_in": "r²SCAN", "before_relaxation": {"source": "a calculated one from the Alexandria database", "space_group": "P4/mmm", "cell": {"a": 4.042, "c": 3.89}, "sites": [["Pd", "2e", 0, 0.5, 0.5], ["Cu", "1a", 0, 0, 0], ["Sn", "1c", 0.5, 0.5, 0]]}}, "notes_on_the_results": {"notes": ["Another structure of this formula, one from Alexandria in space group Pmmn, lies 34 meV per atom below the crystal. That structure has a formation energy of −0.386 eV per atom and 15.3 Å³ per atom, and is listed with 8 atoms in its primitive cell. On its own mesh of k-points, that structure's gap is zero in r²SCAN.", "No lower state came from starting with parallel spins."]}, "run_times": {"relaxation_and_ground_state": ["The learned potential PET-MAD, first guess at the structure, which DFT may not use (4 atoms): 11 s on 4 vCPUs (Intel Xeon).", "r²SCAN single point, 4 runs (4 atoms): from 8 s (500 k-points, light settings) to 11 s (500 k-points, spin-polarised, light settings) on 4 vCPUs (Intel Xeon), summing to 39 s.", "r²SCAN relaxation (4 atoms, 588 k-points, 6 steps): 16 s on 4 vCPUs (Intel Xeon).", "r²SCAN relaxation (4 atoms, 3,528 k-points, 6 steps): 20 s on 16 vCPUs (Intel Xeon).", "r²SCAN single point with band energies (4 atoms, 686 k-points, bands at 295 k-points): 21 s on 4 vCPUs (Intel Xeon).", "r²SCAN single point with density of states (4 atoms, 2,304 k-points): 22 s on 4 vCPUs (Intel Xeon).", "r²SCAN+SOC single point with density of states (4 atoms, 2,304 k-points): 23 s on 16 vCPUs (Intel Xeon).", "Together these used 19 vCPU-minutes."]}}